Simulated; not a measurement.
{"formula": "Ho", "space_group": "P6_3/mmc", "property": "the elastic constants, and the bulk, shear and Young's moduli", "method": {"name": "small strains, starting from the crystal as relaxed in PBEsol", "program": "our DFT code", "run_in": "PBEsol", "as_run": ["Our DFT code strained the relaxed crystal, in PBEsol."], "in_general": "The cell is strained slightly along each independent direction, its atoms are relaxed, and the elastic constants are read from the stresses, in the ground state's own method and magnetic order. The moduli are Hill's means for a dense polycrystal at 0 K. They say how a perfect crystal gives at first, and nothing of when it yields or breaks. Our DFT code, VASP or ABINIT gives the forces and stresses, and our own scripts fit the constants to them. Outside our DFT code they also relax the atoms, and they correct VASP's stress for its cutoff.", "caveats": ["Our PAW files hold the 4f electrons of Ho in the core, as those of a trivalent ion, so its 4f moments and levels are left out unless a method treats that shell by name."]}, "notes": ["Our DFT code strained the relaxed crystal, in PBEsol."], "structure": {"cell": {"a": 3.53, "c": 5.49}, "sites": [["Ho", "2c", "1/3", "2/3", 0.25]], "relaxed_in": "PBEsol", "starting_structure": "a measured one from the Crystallography Open Database"}, "values": {"bulk_modulus_in_GPa": 43, "shear_modulus_in_GPa": 28, "Young's_modulus_in_GPa": 69}, "notes_on_the_results": {"notes": ["Elastic constants in GPa (atoms relaxed under strains of about 2%, x along a and y in the plane of a and b): C₁₁ = 76.1, C₁₂ = 20.6, C₁₃ = 27.3, C₃₃ = 91.3, C₄₄ = 27.5.", "A polycrystal, by Hill's mean: bulk modulus 43.5 GPa, shear modulus 27.7 GPa, Young's modulus 68.6 GPa, Poisson's ratio 0.24."]}, "run_times": {"this_calculation": ["Our DFT code, PBEsol relaxation in a fixed cell for the elastic constants, 2 runs (2 atoms, 7,935 k-points, 1 step): 4 s each on 4 vCPUs (AMD EPYC).", "Our DFT code, PBEsol relaxation in a fixed cell for the elastic constants, 2 runs (2 atoms, 7,935 k-points, 3 steps): 11 to 12 s each on 16 vCPUs (AMD EPYC).", "Together these used 6.7 vCPU-minutes."]}}